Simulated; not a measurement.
{"formula": "CaIrInGa", "space_group": "C2/m", "property": "plasma frequency and Fermi velocity", "method": {"name": "r²SCAN", "program": "The DFT code and BoltzTraP2 26.3.1", "known_error": "In our tests on 28 metals, its plasma frequencies missed the measured ones by 13% in the median and were mostly too high, most of all in the magnets Fe and FeSn, at 1.7 and 2.6 times the measured."}, "notes": ["BoltzTraP2 interpolated the bands from 2561 irreducible k-points. The sums over the Fermi surface are at 300 K, without spin–orbit coupling. The plasma frequency is Drude's, unscreened. All electrons are taken to have one mean free path λ, which isn't calculated. Correlations that make electrons heavier are left out."], "values": {"plasma_frequency_eV": 4.37, "rms_fermi_velocity_1e5_m_per_s": 5.66, "resistivity_times_mean_free_path_1e-16_ohm_m2": 15.4, "lowest_plasma_frequency_eV": 2.8, "highest_plasma_frequency_eV": 5.24, "resistivity_times_mean_free_path_along_best_axis_1e-16_ohm_m2": 10.8, "resistivity_times_mean_free_path_along_worst_axis_1e-16_ohm_m2": 33.2}, "structure": {"cell": {"a": 10.563, "b": 4.113, "c": 7.696, "beta": 90.84}, "sites": [["Ca", "4i", 0.0631, 0, 0.2743], ["Ir", "4i", 0.2166, 0, 0.7299], ["In", "4i", 0.3545, 0, 0.0467], ["Ga", "4i", 0.3379, 0, 0.444]], "relaxed_in": "r²SCAN", "starting_structure": "a calculated one from the Open Quantum Materials Database"}, "ground_state": {"method": "r²SCAN", "program": "dft", "energy_above_hull_meV_per_atom": 21, "magnetic_order": "none"}, "notes_on_the_results": {"notes": ["The plasma frequency is 5.24 eV along b, 4.68 normal to the ab plane and 2.80 along a, with a root mean square of 4.37. On their own k-mesh, these sums have 0.48 states per eV and atom at the Fermi level.", "The resistivity times λ is 10.8 × 10⁻¹⁶ Ω m² along b, 14.0 normal to the ab plane and 33.2 along a, with a harmonic mean of 15.4."]}, "run_times": {"this_property": ["r²SCAN single point with band energies, 8 runs (8 atoms, 288 k-points): from 10 s (bands at 124 k-points) to 26 s (bands at 1,280 k-points) on 16 vCPUs (AMD EPYC), summing to 2.5 min.", "BoltzTraP2, band interpolation and Boltzmann transport, 4 runs (8 atoms, 5 bands): from 4 s (124 irreducible k-points) to 23 s (2,561 irreducible k-points) on 4 vCPUs (AMD EPYC), summing to 38 s.", "Together these used 43 vCPU-minutes."]}}